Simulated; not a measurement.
{"formula": "SrLuCuS3", "space_group": "Cmcm", "property": "electronic permittivity and Born charges", "method": {"name": "HSE06 perturbation theory, with the ions held, on the structure from r²SCAN", "program": "dft", "known_error": "In our tests of HSE06 on 19 crystals without moments, the electronic permittivity was typically 2% from the measured one, and at worst 35% too low."}, "notes": ["Those differ slightly, which adds to the error of any difference between the runs, and can by itself fail a check.", "The indices and the reflectance, at normal incidence, hold well below the gap and above the vibrations, and the polarisability is by Clausius and Mossotti's relation. A single permittivity is a mean over directions, and the single index and the reflectance follow from the mean electronic permittivity. The principal indices are listed lowest first, and the birefringence is their spread.", "Tensors have x along a and y in the plane of a and b, and a Born tensor is that of the atom at its site's listed position, with a row for each direction of the field. An element's sites are numbered in the structure's order.", "The structure's stability wasn't tested in HSE06.", "The remaining notes are on the crystal's structure and ground state.", "r²SCAN puts Cu's and Ag's filled d levels too high, so such a compound's gap is typically 0.6 to 1.1 eV too narrow, and can close."], "caution": "Some of these results are doubtful; see the notes after them.", "values": {"electronic_permittivity": 5.65, "refractive_index": 2.38, "principal_refractive_indices": [2.281, 2.422, 2.427], "birefringence": 0.146, "reflectance_below_the_gap": 0.166, "electronic_polarisability_Å3_per_formula_unit": 18.3, "electronic_permittivity_tensor": [[5.89, 0, 0], [0, 5.2, 0], [0, 0, 5.87]], "born_charges_e": [{"site": "Sr", "mean": 2.79, "tensor": [[2.53, 0, 0], [0, 3.37, 0], [0, 0, 2.48]]}, {"site": "Lu", "mean": 3.62, "tensor": [[4.24, 0, 0], [0, 2.36, 0.23], [0, 0.28, 4.27]]}, {"site": "Cu", "mean": 0.4, "tensor": [[0.46, 0, 0], [0, 0.38, 0], [0, 0, 0.37]]}, {"site": "S1", "mean": -2.24, "tensor": [[-1.96, 0, 0], [0, -1.85, 0], [0, 0, -2.89]]}, {"site": "S2", "mean": -2.29, "tensor": [[-2.63, 0, 0], [0, -2.13, 0.26], [0, 0.37, -2.11]]}]}, "structure": {"cell": {"a": 3.889, "b": 12.977, "c": 10.01}, "sites": [["Sr", "4c", 0, 0.2518, 0.25], ["Lu", "4a", 0, 0, 0], ["Cu", "4c", 0, 0.5283, 0.25], ["S", "4c", 0, 0.9256, 0.25], ["S", "8f", 0, 0.3653, 0.5648]], "relaxed_in": "r²SCAN", "starting_structure": "a measured one from the Crystallography Open Database"}, "ground_state": {"method": "r²SCAN", "program": "dft", "energy_above_hull_meV_per_atom": 0, "magnetic_order": "none"}, "notes_on_the_results": {"notes": ["The field's k-mesh was a little too coarse. So HSE06's response is corrected by two thirds of the change that r²SCAN shows from that mesh to a converged one, since HSE06's electronic permittivity changed by about that share in our tests. Uncorrected, the mean electronic permittivity is 5.55.", "The remaining notes are on the crystal's structure and ground state.", "An estimate puts this formula's other structure higher. It rests on a stored DFT result in the DFT code's r²SCAN+rVV10, shifted by a fit to the scale of the DFT code's r²SCAN. Only the shift depends on a structure that a learned potential relaxed."]}, "run_times": {"this_property": ["HSE06 single point (12 atoms, 24 k-points): 13 s on 16 vCPUs (AMD EPYC).", "HSE06 DFPT permittivity and Born charges with their ground state (12 atoms, 24 k-points): 15 min on 16 vCPUs (AMD EPYC).", "r²SCAN DFPT permittivity and Born charges with their ground state (12 atoms, 24 k-points): 3.3 min on 4 vCPUs (AMD EPYC).", "r²SCAN DFPT permittivity and Born charges with their ground state (12 atoms, 81 k-points, further k-points of its own for the field's response): 80 s on 4 vCPUs (Intel Xeon 6975P-C).", "Together these used 4.5 vCPU-hours."]}}